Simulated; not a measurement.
{"formula": "Ta3Zn", "space_group": "P4/mmm", "property": "electric field gradients and quadrupole couplings", "method": {"name": "r²SCAN", "program": "dft", "known_error": "In our tests on 74 crystals, 83 quadrupole couplings of various elements lay typically 10% from the measured ones, and within 25% four times in five, though small ones can be far off."}, "notes": ["The gradients are for atoms at rest. Vzz is the tensor's principal value of largest size. A coupling is the size of eQVzz/h, for the isotope's tabulated quadrupole moment Q (Stone, IAEA, INDC(NDS)-0833, 2021). A site's number counts its element's sites in the structure's order.", "Spin–orbit coupling is left out, which can move the gradients at and beside Ta. In our tests it moved some heavy elements' by next to nothing, and Bi's in Bi₂Se₃ by over half."], "caution": "Some of these results are doubtful; see the notes after them.", "structure": {"cell": {"a": 3.342, "c": 6.077}, "sites": [["Ta", "1a", 0, 0, 0], ["Ta", "2h", 0.5, 0.5, 0.2539], ["Zn", "1b", 0, 0, 0.5]], "relaxed_in": "r²SCAN", "starting_structure": "a calculated one from the Alexandria database"}, "values": {"sites": {"Ta1": {"Vzz_1e21_V_per_m2": 13.8, "asymmetry": 0.0, "isotope": "181Ta", "quadrupole_coupling_size_MHz": 1060, "highest_NQR_line_MHz": 227}, "Ta2": {"Vzz_1e21_V_per_m2": 4.38, "asymmetry": 0.0, "isotope": "181Ta", "quadrupole_coupling_size_MHz": 336, "highest_NQR_line_MHz": 72.0}, "Zn": {"Vzz_1e21_V_per_m2": -1.89, "asymmetry": 0.0, "Vzz_axis": "along c (towards a neighbouring Ta)", "isotope": "67Zn", "quadrupole_coupling_size_MHz": 5.57, "highest_NQR_line_MHz": 1.67}}}, "ground_state": {"method": "r²SCAN", "program": "dft", "energy_above_hull_meV_per_atom": 75, "magnetic_order": "none"}, "notes_on_the_results": {"notes": ["At Ta1 and Ta2, a coarser mesh of k-points may change the gradient by up to a quarter, or by 0.04 × 10²¹ V/m² where it is small."]}, "run_times": {"this_property": ["r²SCAN single point with electric field gradients (4 atoms, 14,976 k-points): 15 s on 16 vCPUs (AMD EPYC).", "r²SCAN single point with electric field gradients (4 atoms, 5,780 k-points): 18 s on 4 vCPUs (AMD EPYC).", "Together these used 5.2 vCPU-minutes."]}}